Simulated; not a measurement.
{"formula": "SrMg3Cu2", "space_group": "P6/mmm", "property": "Bader charges", "method": {"name": "r²SCAN, with Bader's analysis of the density", "program": "our DFT code", "known_error": "In our tests on over 100 crystals, our DFT code's and VASP's mean charges of an element differed by 0.01 e in the median, and by about 0.3 e at most, in perchlorates, where our DFT code's match a calculation with all the electrons."}, "notes": ["Sites are numbered by element in the order of the structure's list, and are given only where an element's atoms differ by 0.05 e or more.", "A Bader charge is not an oxidation state: in a salt it's usually smaller, and in an alloy it also counts how the atoms share the space.", "Our own script averages the atoms' charges, and gives any maximum of the density on a bond between two like atoms of a non-metal or metalloid to those atoms.", "Electrons between the atoms, as in an electride, count as an atom's unless the density has a maximum there."], "structure": {"cell": {"a": 10.147, "c": 4.42}, "sites": [["Sr", "1a", 0, 0, 0], ["Sr", "2d", "1/3", "2/3", 0.5], ["Mg", "3f", 0.5, 0, 0], ["Mg", "6k", 0.2974, 0, 0.5], ["Cu", "6l", 0.1834, 0.3668, 0]], "relaxed_in": "r²SCAN", "starting_structure": "a calculated one from the Alexandria database"}, "values": {"mean_charges_e": {"Sr": 1.31, "Mg": 1.17, "Cu": -2.4}, "charges_of_unlike_sites_e": {"Mg1": 1.11, "Mg2": 1.19}, "mean_basin_volumes_Å3": {"Sr": 21.2, "Mg": 10.9, "Cu": 38.7}}, "ground_state": {"method": "r²SCAN", "program": "our DFT code", "energy_above_hull_meV_per_atom": 60, "magnetic_order": "none"}, "run_times": {"this_property": ["Our DFT code, r²SCAN single point with Bader charges (18 atoms, 275 k-points): 77 s on 4 vCPUs (Intel Xeon)."]}}